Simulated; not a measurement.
{"formula": "Sr6MnIn(BO3)6", "space_group": "P-1", "property": "Bader charges", "method": {"name": "r²SCAN+U (U = 1.7 eV on Mn), with Bader's analysis of the density", "program": "our DFT code", "known_error": "In our tests on over 100 crystals, our DFT code's and VASP's mean charges of an element differed by 0.01 e in the median, and by about 0.3 e at most, in perchlorates, where our DFT code's match a calculation with all the electrons."}, "notes": ["Sites are numbered by element in the order of the structure's list, and are given only where an element's atoms differ by 0.05 e or more.", "A Bader charge is not an oxidation state: in a salt it's usually smaller, and in an alloy it also counts how the atoms share the space.", "Our own script averages the atoms' charges, and gives any maximum of the density on a bond between two like atoms of a non-metal or metalloid to those atoms.", "The remaining notes are on the crystal's structure and ground state.", "In our tests on oxides, the gap in r²SCAN with a U missed measured ones by 0.5 eV on average, and was about as often too wide as too narrow.", "r²SCAN+U can choose the wrong magnetic order, or give one to a crystal that really has none.", "With a U, an order of the d orbitals can distort a crystal far more than it really does."], "caution": "The crystal's structure or ground state is in some doubt; see the notes after the results.", "structure": {"cell": {"a": 7.573, "b": 7.585, "c": 7.714, "alpha": 104.63, "beta": 105.54, "gamma": 105.32}, "sites": [["Sr", "2i", 0.153, 0.6695, 0.7624], ["Sr", "2i", 0.2328, 0.8482, 0.337], ["Sr", "2i", 0.3344, 0.2383, 0.8448], ["Mn", "1a", 0, 0, 0], ["In", "1h", 0.5, 0.5, 0.5], ["B", "2i", 0.1266, 0.2057, 0.4603], ["B", "2i", 0.2075, 0.4508, 0.1286], ["B", "2i", 0.449, 0.1309, 0.2064], ["O", "2i", 0.0034, 0.9371, 0.7089], ["O", "2i", 0.0625, 0.3142, 0.5825], ["O", "2i", 0.0713, 0.2679, 0.0044], ["O", "2i", 0.2275, 0.5081, 0.3205], ["O", "2i", 0.2681, 0.0029, 0.0684], ["O", "2i", 0.2998, 0.5743, 0.0537], ["O", "2i", 0.3255, 0.2291, 0.5123], ["O", "2i", 0.4282, 0.9436, 0.6982], ["O", "2i", 0.4933, 0.6734, 0.7718]], "relaxed_in": "r²SCAN+U (U = 1.7 eV on Mn)", "starting_structure": "a calculated one from the Materials Cloud three-dimensional crystals database, as copied in the data set Massive Atomic Diversity"}, "values": {"mean_charges_e": {"Sr": 1.65, "Mn": 1.88, "In": 2.03, "B": 2.39, "O": -1.57}, "charges_of_unlike_sites_e": {"O1": -1.59, "O2": -1.61, "O3": -1.51, "O4": -1.56, "O5": -1.51, "O6": -1.61, "O7": -1.55, "O8": -1.61, "O9": -1.56}, "mean_basin_volumes_Å3": {"Sr": 16.2, "Mn": 7.8, "In": 11.5, "B": 1.5, "O": 14.5}}, "ground_state": {"method": "r²SCAN+U", "program": "our DFT code", "energy_above_hull_meV_per_atom": 0, "magnetic_order": "ferromagnetic", "kind_of_order_is_decided_in_this_method": false}, "notes_on_the_results": {"notes": ["The remaining notes are on the crystal's structure and ground state.", "The crystal's relaxation began in space group R-3 with 32 atoms in the primitive cell, and didn't keep that symmetry.", "The magnetic order is undecided, since the lowest states are too close to rank with confidence. The spins lie 7.6 Å or more apart and hardly couple, so they would be paramagnetic at all but the lowest temperatures.", "The gap depends on the order: in r²SCAN+U and on the same k-points, another state, with opposed spins and no net moment, has a gap that is 0.07 eV wider."]}, "run_times": {"this_property": ["Our DFT code, r²SCAN+U single point with Bader charges (32 atoms, 120 k-points, spin-polarised): 73 s on 16 vCPUs (AMD EPYC)."]}}